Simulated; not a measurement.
{"formula": "Si3N4", "crystal": "β-Si3N4", "space_group": "P6_3/m", "property": "how much a point defect lowers the lattice thermal conductivity", "of": {"defect": "O between the atoms", "charge": 0, "unpaired_electrons": 0, "masses_amu": {"O": 16.0}, "1e20_per_cm3_as_percent_of_the_atoms": 0.1}, "series": ["Defects between the atoms in β-Si3N4, at a charge of 0, as scatterers of heat", "O between the atoms in β-Si3N4, at each charge, as a scatterer of heat", "O between the atoms in different crystals, at a charge of 0, as a scatterer of heat"], "method": {"programs": "VASP 6.6.1 for the forces, phono3py 4.13 for three-phonon scattering and the Boltzmann equation, FourPhonon 1.3 for four-phonon scattering, and our own scripts for the sum over the three lowest branches, isotope scattering (by Tamura's formula), relaxations, force constants and T-matrix", "steps": ["The defect's spin and starting structure were taken from a separate search of ours in VASP, among several structures.", "It was relaxed in r²SCAN in supercells of 84 and 210 sites, and from r²SCAN's structure in HSE06 and in PBEsol in 84, each at that method's own lattice constants. Its distances and stretching constants are given for the large supercell in r²SCAN, and for the small one in the other two.", "In each of those, force constants were calculated for the guest and its first neighbours, and for any far-moved or spin-bearing atoms and their neighbours, by moves of ±0.02 Å, with symmetry used for equivalent atoms. In r²SCAN's small supercell that was done for the nearest 16 atoms, out to about the second neighbours, and every method takes the outer ones' part from there. HSE06 and PBEsol take the change from the small supercell to the large one from r²SCAN. Further out, to about 9 Å, the change in the force constants comes from the defect's strain and the pure crystal's third-order constants.", "Each phonon's rate of scattering is the T-matrix's, which holds to all orders for one defect in an endless crystal (after Mingo and others, 2010). It's averaged over the defect's orientations, multiplied by the concentration, and added to the phonon's other rates. A rate that is given for a frequency is a weighted mean over the phonons within about 12% of it, each scaled to it as the fourth power (or within about 20% and as the square, for the pure crystal's). So near a sharp resonance it can be far from the rate at that very frequency. Mass and bonds interfere, so their separate parts don't add up to the whole. A resonance here is a frequency at which one scattering channel's phase shift rises through an odd multiple of π/2, where that channel scatters as strongly as it can. It may be sharp or very broad, and is counted only if the shift goes on by at least 0.1π before it falls back. The shifts are found with the crystal's spectrum smoothed over about 0.2% of its highest frequency, so a resonance that needs a sharper feature of that spectrum, such as a flat band's edge, isn't counted. In 200 tests on coarser grids of frequencies and wavevectors, 96% gave the same result within 3%. In the others the lowest resonance moved by up to 60%, or was found on only one grid.", "The pure crystal was relaxed in each method, at 0 K and with no thermal expansion. HSE06's was relaxed in r²SCAN with the hybrid's change in the forces and stress added, as found in a supercell of 84 atoms.", "Its harmonic force constants come from moving each atom by ±0.02 Å, in r²SCAN in a supercell of 210 atoms. HSE06's and PBEsol's are those, plus the method's own difference from r²SCAN in 84 atoms. Each supercell has one k-point, away from Γ, and a cutoff of 420 eV. The dipoles' long-range part has VASP's Born charges in PBEsol, and the electronic permittivity in r²SCAN from our DFT code. It's multiplied by 1.01 in HSE06 and 0.93 in PBEsol, as fitted to their distant force constants.", "Its third- and fourth-order constants were fitted to the forces in small, randomly shaken supercells, in r²SCAN and in PBEsol. HSE06 has no fit of its own. It takes r²SCAN's, with the third order multiplied by 1.01, the ratio of the two methods' cubic forces in one shaken supercell.", "The conductivity is the lattice's alone, with three-phonon, four-phonon and natural isotope scattering, and is a mean over directions unless one is named. Relaxation times were summed over a mesh of 1,701 wavevectors, except in the three lowest branches, which our own script summed over 6,000 distinct ones that crowd towards Γ. There the three- and four-phonon rates are interpolated, with the three-phonon ones near Γ calculated on meshes two and four times as fine. For longer waves than were calculated, both are taken to fall as the square of the frequency. What the full solution of the Boltzmann equation adds to the relaxation times' result was taken from a mesh of 275 wavevectors, and the tunnelling between branches was added."], "known_error": "This method missed our pass mark against measurements at 300 K. For 11 impurities that give few free carriers, r²SCAN's added thermal resistivity is typically off by a factor of 1.6, either way, where the mark was 1.5. The worst three are off by 2.5 to 3, and the conductivity itself typically by 22%. Of 21 pairs of their samples that differ clearly, 15 are in the right order. A twelfth impurity gave no result. No interstitial is in that check. The change in the force constants is cut off beyond the nearest atoms, in every method alike. Against r²SCAN's own forces for a frozen sound wave, on ten dopants, that put the bonds' part of the scattering off by about 10% in the middle of the acoustic band, and by a typical factor of 1.5 (2.7 at worst) at the lowest frequencies tested, either way. Against published calculations of 12 defects, r²SCAN's added resistivity is within 40% for nine. For three shallow dopants it's about two to four times smaller than theirs, which we haven't explained."}, "results": {"r²SCAN": {"mean_conductivity_at_300_K_W_per_m_K": {"pure": 208, "1e17 per cm³": 208, "1e18 per cm³": 206, "1e19 per cm³": 193, "1e20 per cm³": 139, "1e21 per cm³": 70.6}, "defects_per_cm3_that_lower_it_by": {"a tenth": 1.5e+19, "half": 3e+20}, "with_1e20_defects_per_cm3": {"fall_at_300_K_percent": 33, "added_thermal_resistivity_at_300_K_m_K_per_kW": 2.4, "conductivity_at_300_K_with_part_of_the_scattering_W_per_m_K": {"the change of the bonds alone, as if the guest had no mass": 165}, "other_conductivities_W_per_m_K": {"across c, at 300 K": {"pure": 143, "with_defects": 104}, "along c, at 300 K": {"pure": 337, "with_defects": 208}, "at 200 K": {"pure": 395, "with_defects": 223}, "at 400 K": {"pure": 137, "with_defects": 101}, "at 600 K": {"pure": 80.8, "with_defects": 66.2}, "with boundaries that limit free paths to 20 nm, at 300 K": {"pure": 25.1, "with_defects": 20.5}, "with boundaries that limit free paths to 100 nm, at 300 K": {"pure": 66.8, "with_defects": 44.9}, "with boundaries that limit free paths to 1000 nm, at 300 K": {"pure": 143, "with_defects": 87.5}}, "below_which_half_of_the_heat_is_carried_by_relaxation_times_at_300_K": {"frequency_THz": {"pure": 5.0}, "free_path_nm": {"pure": 260}}, "mean_scattering_rates_of_phonons_at_300_K_per_ns": {"2 THz": {"by_the_defects": 0.16, "in_the_pure_crystal": 5.8}, "3 THz": {"by_the_defects": 2.5, "by_their_bonds_alone": 2.6, "in_the_pure_crystal": 13}, "4 THz": {"by_the_defects": 3.4, "in_the_pure_crystal": 17}, "6 THz": {"by_the_defects": 81, "by_their_bonds_alone": 15, "in_the_pure_crystal": 37}, "8 THz": {"in_the_pure_crystal": 52}, "12 THz": {"by_the_defects": 74, "by_their_bonds_alone": 57, "in_the_pure_crystal": 86}}}, "lowest_resonance": {"frequency_THz": 5.8}, "the_guest's_neighbours": [{"to": "1 N", "distance_Å": 1.52, "stretching_constant_eV_per_Å2": 18.4}, {"to": "1 Si", "distance_Å": 1.8, "stretching_constant_eV_per_Å2": 8.1}], "principal_stiffnesses_against_moving_that_atom_alone_eV_per_Å2": {"O": [5.8, 14.0, 24.2]}}, "HSE06": {"mean_conductivity_at_300_K_W_per_m_K": {"pure": 207, "1e17 per cm³": 207, "1e18 per cm³": 206, "1e19 per cm³": 192, "1e20 per cm³": 137, "1e21 per cm³": 70.0}, "defects_per_cm3_that_lower_it_by": {"a tenth": 1.5e+19, "half": 2.9e+20}, "with_1e20_defects_per_cm3": {"fall_at_300_K_percent": 34, "added_thermal_resistivity_at_300_K_m_K_per_kW": 2.5, "conductivity_at_300_K_with_part_of_the_scattering_W_per_m_K": {"the change of the bonds alone, as if the guest had no mass": 163}, "other_conductivities_W_per_m_K": {"across c, at 300 K": {"pure": 143, "with_defects": 103}, "along c, at 300 K": {"pure": 336, "with_defects": 206}, "at 200 K": {"pure": 391, "with_defects": 219}, "at 400 K": {"pure": 137, "with_defects": 101}, "at 600 K": {"pure": 81.0, "with_defects": 66.0}, "with boundaries that limit free paths to 20 nm, at 300 K": {"pure": 25.3, "with_defects": 20.6}, "with boundaries that limit free paths to 100 nm, at 300 K": {"pure": 67.2, "with_defects": 45.0}, "with boundaries that limit free paths to 1000 nm, at 300 K": {"pure": 143, "with_defects": 86.9}}, "below_which_half_of_the_heat_is_carried_by_relaxation_times_at_300_K": {"frequency_THz": {"pure": 5.0}, "free_path_nm": {"pure": 260}}, "mean_scattering_rates_of_phonons_at_300_K_per_ns": {"2 THz": {"in_the_pure_crystal": 6.0}, "3 THz": {"in_the_pure_crystal": 13}, "4 THz": {"in_the_pure_crystal": 17}, "6 THz": {"in_the_pure_crystal": 37}, "8 THz": {"in_the_pure_crystal": 53}, "12 THz": {"in_the_pure_crystal": 86}}}, "lowest_resonance": {"frequency_THz": 5.8}, "the_guest's_neighbours": [{"to": "1 N", "distance_Å": 1.49, "stretching_constant_eV_per_Å2": 22.0}, {"to": "1 Si", "distance_Å": 1.79, "stretching_constant_eV_per_Å2": 8.5}], "principal_stiffnesses_against_moving_that_atom_alone_eV_per_Å2": {"O": [5.8, 14.2, 28.0]}}, "PBEsol": {"mean_conductivity_at_300_K_W_per_m_K": {"pure": 165, "1e17 per cm³": 165, "1e18 per cm³": 163, "1e19 per cm³": 153, "1e20 per cm³": 111, "1e21 per cm³": 55.3}, "defects_per_cm3_that_lower_it_by": {"a tenth": 1.6e+19, "half": 2.9e+20}, "with_1e20_defects_per_cm3": {"fall_at_300_K_percent": 33, "added_thermal_resistivity_at_300_K_m_K_per_kW": 3.0, "conductivity_at_300_K_with_part_of_the_scattering_W_per_m_K": {"the change of the bonds alone, as if the guest had no mass": 130}, "other_conductivities_W_per_m_K": {"across c, at 300 K": {"pure": 113, "with_defects": 82.5}, "along c, at 300 K": {"pure": 267, "with_defects": 167}, "at 200 K": {"pure": 306, "with_defects": 172}, "at 400 K": {"pure": 110, "with_defects": 81.7}, "at 600 K": {"pure": 65.5, "with_defects": 53.8}, "with boundaries that limit free paths to 20 nm, at 300 K": {"pure": 23.3, "with_defects": 19.1}, "with boundaries that limit free paths to 100 nm, at 300 K": {"pure": 59.0, "with_defects": 40.4}, "with boundaries that limit free paths to 1000 nm, at 300 K": {"pure": 118, "with_defects": 74.2}}, "below_which_half_of_the_heat_is_carried_by_relaxation_times_at_300_K": {"frequency_THz": {"pure": 4.9}, "free_path_nm": {"pure": 210}}, "mean_scattering_rates_of_phonons_at_300_K_per_ns": {"2 THz": {"by_the_defects": 0.24, "by_their_bonds_alone": 0.18, "in_the_pure_crystal": 7.8}, "3 THz": {"by_the_defects": 2.7, "by_their_bonds_alone": 2.6, "in_the_pure_crystal": 17}, "4 THz": {"by_the_defects": 4.8, "in_the_pure_crystal": 21}, "6 THz": {"by_the_defects": 63, "by_their_bonds_alone": 20, "in_the_pure_crystal": 45}, "8 THz": {"by_their_bonds_alone": 54, "in_the_pure_crystal": 66}, "12 THz": {"by_the_defects": 72, "by_their_bonds_alone": 50, "in_the_pure_crystal": 110}}}, "the_guest's_neighbours": [{"to": "1 N", "distance_Å": 1.51, "stretching_constant_eV_per_Å2": 18.5}, {"to": "1 Si", "distance_Å": 1.81, "stretching_constant_eV_per_Å2": 8.1}], "principal_stiffnesses_against_moving_that_atom_alone_eV_per_Å2": {"O": [5.1, 13.0, 24.3]}}}, "structure": {"host": {"cell_in_Å": {"r²SCAN": {"a": 7.605, "c": 2.906}, "HSE06": {"a": 7.598, "c": 2.902}, "PBEsol": {"a": 7.626, "c": 2.911}}, "sites_in_r²SCAN": [["Si", "6h", 0.1754, 0.406, 0.25], ["N", "2c", 0.3333, 0.6667, 0.25], ["N", "6h", 0.3303, 0.299, 0.25]], "starting_structure": "a measured one from the Crystallography Open Database"}, "the_guest's_place_in_r²SCAN_as_fractions_of_the_cell": [0.023, 0.89, 0.25], "nearby_atoms_in_r²SCAN_in_Å_from_the_guest_with_x_along_a_and_y_in_the_plane_of_a_and_b": [["O", 0.0, 0.0, 0.0], ["N", 0.33, -1.48, 0.0], ["Si", 1.78, -0.29, 0.0], ["N", 1.95, 0.56, 1.51], ["N", 1.95, 0.56, -1.51], ["Si", -0.44, -1.99, 1.52], ["Si", -0.44, -1.99, -1.52], ["N", -2.0, -1.28, 1.47], ["N", -2.0, -1.28, -1.47], ["N", 0.81, 2.69, 0.0], ["Si", -2.8, -0.79, 0.0], ["N", -3.0, 0.93, 0.0], ["Si", 1.65, 2.26, 1.47], ["Si", 1.65, 2.26, -1.47], ["N", 0.43, -1.43, 2.91], ["N", 0.43, -1.43, -2.91]]}, "notes": {"on all the methods": ["These values are for this defect alone, spread at random, with no clusters or precipitates. The higher concentrations may be far more than the crystal can dissolve.", "Spin–orbit coupling is left out.", "In r²SCAN, the added resistivity at 1e20 per cm³ changes by 0.85% without the finest mesh of wavevectors, by relaxation times, and by under 0.1% if the second neighbours' own force constants come from the strain alone.", "Our conductivity of pure β-Si3N4 is about twice the measured one in r²SCAN and HSE06, and 1.5 times in PBEsol. Li and others (1999) found 69 W/(m K) across c and 180 along it, in single grains of a ceramic, and Tatsumi, Togo and Tanaka (arXiv:1612.08480), who quote that, calculated nearly the same. We haven't explained the gap, though fresh force constants in PBEsol gave our own value again within 5%. So our conductivities, and the shares by which defects lower them, may be much too high.", "The pure crystal's own force constants and scattering rates were calculated once beforehand, in 600 core-hours, which the runs below leave out."]}, "run_times": ["r²SCAN relaxation in VASP (85 atoms): 340 s on 16 vCPUs (AMD EPYC).", "r²SCAN force constants in VASP, 2 runs (85 atoms): 1,171 to 1,473 s each on 16 vCPUs (AMD EPYC, Intel Xeon).", "the change in the force constants, and the supercell's stability, 4 runs: 2 to 3 s each on 4 vCPUs (AMD EPYC, Intel Xeon).", "r²SCAN relaxation in VASP (211 atoms): 910 s on 32 vCPUs (AMD EPYC).", "r²SCAN force constants in VASP, 5 runs (211 atoms): 918 to 3,097 s each on 32 vCPUs (AMD EPYC, Intel Xeon).", "the T-matrix, and the Boltzmann equation in phono3py, 3 runs: 163 to 211 s each on 16 vCPUs (AMD EPYC, Intel Xeon).", "the scattering's phase shifts, for any resonances, 3 runs: 58 to 91 s each on 16 vCPUs (AMD EPYC).", "HSE06 relaxation in VASP (85 atoms): 705 s on 16 vCPUs (AMD EPYC).", "HSE06 force constants in VASP, 3 runs (85 atoms): 1,214 to 2,319 s each on 16 vCPUs (AMD EPYC, Intel Xeon).", "PBEsol relaxation in VASP (85 atoms): 125 s on 16 vCPUs (Intel Xeon).", "PBEsol force constants in VASP (85 atoms): 980 s on 16 vCPUs (AMD EPYC)."]}